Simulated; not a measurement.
{"formula": "MnHfO3", "space_group": "R-3", "property": "surface energy and band edges", "of": {"face": "(1 0 -1 4)", "termination": "O, with 2 O at 0.77 Å beneath it as cut"}, "method": {"name": "r²SCAN+U (U = 1.7 eV on Mn) on a slab, with HSE06 for the band edges that are marked so", "program": "dft", "known_error": "Magnets with a gap are untested, and on ten faces of other crystals ionisation energies were on average 0.8 eV too low in r²SCAN and 0.4 eV off in HSE06, and up to 1.7 and 1.1 too low. No slab in those tests had a U."}, "notes": ["The slab was started in the crystal's magnetic order, and no other was tried at the face.", "The band edges are the crystal's own, and leave out the face's states in the gap.", "The moments are sizes, for each element's outermost atoms, however deep those lie. Each is within a sphere whose radius is about 0.4 of its atom's shortest bond, so a change in that bond at the face changes the value by that alone.", "The cut parts a slightly buckled plane of atoms, and a face that ends in the whole plane can have very different values.", "The cut breaks 14.1 Mn–O (2.15 to 2.32 Å) and 4.7 Hf–O (2.16 Å) bonds per nm², for the two new faces together.", "With a U, the d or f electrons at a face may have several states, and no other was sought.", "The slab is bare and stoichiometric. A learned potential (PET-OMat) chose its cut and starting positions, from which r²SCAN+U relaxed it, with its middle held. A reconstruction may have been missed.", "The values leave out spin–orbit coupling.", "The remaining notes are on the crystal's structure and ground state.", "In our tests on oxides of divalent Mn or Ni, the gap in r²SCAN with a U was mostly too narrow, by up to 1.8 eV.", "r²SCAN+U can choose the wrong magnetic order, or give one to a crystal that really has none."], "structure": {"cell": {"a": 5.407, "c": 14.462}, "sites": [["Mn", "6c", 0, 0, 0.1393], ["Hf", "6c", 0, 0, 0.3527], ["O", "18f", 0.0168, 0.308, 0.2539]], "relaxed_in": "r²SCAN+U (U = 1.7 eV on Mn)", "starting_structure": "a calculated one from the Open Quantum Materials Database", "slab": {"atoms": 60, "thickness_A": 17.2, "surface_cell": {"a": 5.41, "b": 7.89, "gamma": 90.0}}}, "values": {"surface_energy_J_per_m2": 1.02, "ionisation_energy_eV": 6.11, "electron_affinity_eV": 2.23, "ionisation_energy_hse06_eV": 6.71, "electron_affinity_hse06_eV": 1.92, "gap_at_face_eV": 3.23, "filled_surface_states_above_valence_top_eV": 0.19, "empty_surface_states_below_conduction_bottom_eV": 0.47, "tensile_surface_stress_averaged_over_directions_N_per_m": 1.9, "outer_atoms_move_out_from_slab_middle_A": {"O": -0.07}, "moment_within_spheres_of_topmost_atoms_μB": {"Mn": 4.14}, "their_moment_within_spheres_in_the_crystal_μB": {"Mn": 4.23}}, "ground_state": {"method": "r²SCAN+U", "program": "dft", "energy_above_hull_meV_per_atom": 31, "magnetic_order": "antiferromagnetic"}, "run_times": {"this_property": ["The learned potential PET-OMat, first guess at the structure, which DFT may not use (10 atoms): 8 s on 4 vCPUs (AMD EPYC).", "The learned potential PET-OMat, screening and relaxations of candidate slabs, 3 runs (at most 96 atoms): from 50 s (1 face) to 4.8 min (14 faces) on 16 vCPUs, summing to 7.4 min.", "r²SCAN+U relaxation in a fixed cell, 6 runs (spin-polarised, cell with vacuum): from 15 s (30 atoms, 9 k-points, 5 steps) to 2.0 min (90 atoms, 6 k-points, 6 steps) on 16 vCPUs, summing to 6.5 min.", "r²SCAN+U single point, 8 runs (spin-polarised, cell with vacuum): from 18 s (30 atoms, 16 k-points) to 2.5 min (90 atoms, 8 k-points) on 16 vCPUs, summing to 8.3 min.", "r²SCAN+U single point, 4 runs (spin-polarised): from 34 s (10 atoms, 80 k-points) to 46 s (30 atoms, 9 k-points, cell with vacuum) on 4 vCPUs (Intel Xeon), summing to 2.6 min.", "r²SCAN+U single point with band energies, 3 runs (spin-polarised, cell with vacuum): from 2.1 min (60 atoms, 12 k-points, bands at 29 k-points) to 5.0 min (90 atoms, 8 k-points, bands at 22 k-points) on 16 vCPUs, summing to 9.6 min.", "r²SCAN+U single point with band energies, 2 runs (10 atoms, bands at 1 k-point, spin-polarised): 14 s (50 k-points) and 16 s (4×4×4 k-mesh) on 4 vCPUs (Intel Xeon).", "HSE06 single point with band energies (10 atoms, 50 k-points, bands at 5 k-points, spin-polarised): 24 s on 16 vCPUs (AMD EPYC).", "HSE06 single point, 3 runs (spin-polarised, cell with vacuum): from 2.1 min (30 atoms, 9 k-points) to 4.8 min (40 atoms, 6 k-points) on 16 vCPUs (Intel Xeon), summing to 10 min.", "Together these used 12 vCPU-hours.", "These runs were for 3 cuts of its faces together."]}}